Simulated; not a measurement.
{"formula": "LaP3O9", "space_group": "Cc", "property": "Bader charges", "method": {"name": "r²SCAN, with Bader's analysis of the density", "program": "our DFT code", "known_error": "In our tests on over 100 crystals, our DFT code's and VASP's mean charges of an element differed by 0.01 e in the median, and by about 0.3 e at most, in perchlorates, where our DFT code's match a calculation with all the electrons."}, "notes": ["Sites are numbered by element in the order of the structure's list, and are given only where an element's atoms differ by 0.05 e or more.", "A Bader charge is not an oxidation state: in a salt it's usually smaller, and in an alloy it also counts how the atoms share the space.", "Our own script averages the atoms' charges, and gives any maximum of the density on a bond between two like atoms of a non-metal or metalloid to those atoms.", "The remaining notes are on the crystal's structure and ground state.", "The gap in r²SCAN is typically 20 to 30% too narrow, by our tests."], "caution": "The crystal's structure or ground state is in some doubt; see the notes after the results.", "values": {"mean_charges_e": {"La": 2.38, "P": 3.89, "O": -1.56}, "charges_of_unlike_sites_e": {"O1": -1.54, "O2": -1.54, "O3": -1.54, "O4": -1.61, "O5": -1.6, "O6": -1.61, "O7": -1.54, "O8": -1.54, "O9": -1.54}, "mean_basin_volumes_Å3": {"La": 19.9, "P": 2.9, "O": 18.2}}, "structure": {"cell": {"a": 14.829, "b": 6.913, "c": 10.387, "beta": 127.85}, "sites": [["La", "4a", 0, 0.2304, 0], ["P", "4a", 0.1585, 0.4086, 0.8389], ["P", "4a", 0.2568, 0.0953, 0.7739], ["P", "4a", 0.339, 0.3943, 0.6543], ["O", "4a", 0.0865, 0.3095, 0.8738], ["O", "4a", 0.1014, 0.4971, 0.6753], ["O", "4a", 0.1375, 0.0297, 0.645], ["O", "4a", 0.2302, 0.4242, 0.4688], ["O", "4a", 0.258, 0.2649, 0.8799], ["O", "4a", 0.3055, 0.1943, 0.6891], ["O", "4a", 0.3426, 0.0503, 0.3896], ["O", "4a", 0.3483, 0.4498, 0.2611], ["O", "4a", 0.4408, 0.3606, 0.6605]], "relaxed_in": "r²SCAN", "starting_structure": "a guess, made by putting other elements into another crystal's structure, and relaxing or resizing it with learned potentials"}, "ground_state": {"method": "r²SCAN", "program": "our DFT code", "energy_above_hull_meV_per_atom": 28, "magnetic_order": "none"}, "notes_on_the_results": {"notes": ["The basins leave out 9% of the cell, where the density is under 0.001 electrons per bohr³.", "The remaining notes are on the crystal's structure and ground state.", "The crystal lies 28 meV per atom above another structure of this formula, a measured one (COD 1530369) in space group C222_1."]}, "run_times": {"this_property": ["Our DFT code, r²SCAN single point with Bader charges (26 atoms, 96 k-points): 29 s on 16 vCPUs (AMD EPYC)."]}}